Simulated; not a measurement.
{"formula": "ZrIn2Al", "space_group": "I-4m2", "property": "electric field gradients and quadrupole couplings", "method": {"name": "r²SCAN", "program": "dft", "known_error": "In our tests on 74 crystals, 83 quadrupole couplings of various elements lay typically 10% from the measured ones, and within 25% four times in five, though small ones can be far off."}, "notes": ["The gradients are for atoms at rest. Vzz is the tensor's principal value of largest size. A coupling is the size of eQVzz/h, for the isotope's tabulated quadrupole moment Q (Stone, IAEA, INDC(NDS)-0833, 2021). A site's number counts its element's sites in the structure's order.", "Spin–orbit coupling is left out, which can move the gradients at and beside In. In our tests it moved some heavy elements' by next to nothing, and Bi's in Bi₂Se₃ by over half.", "At Zr, In1 and In2, a coarser mesh of k-points may change the gradient by up to a quarter, or by 0.04 × 10²¹ V/m² where it is small."], "structure": {"cell": {"a": 4.167, "c": 9.578}, "sites": [["Zr", "2a", 0, 0, 0], ["In", "2b", 0, 0, 0.5], ["In", "2c", 0, 0.5, 0.25], ["Al", "2d", 0, 0.5, 0.75]], "relaxed_in": "r²SCAN", "starting_structure": "a calculated one from the Alexandria database"}, "values": {"sites": {"Zr": {"Vzz_1e21_V_per_m2": -3.13, "asymmetry": 0.0, "isotope": "91Zr", "quadrupole_coupling_size_MHz": 13.3, "highest_NQR_line_MHz": 4.0}, "In1": {"Vzz_1e21_V_per_m2": 18.5, "asymmetry": 0.0, "isotope": "115In", "quadrupole_coupling_size_MHz": 346, "highest_NQR_line_MHz": 57.6}, "In2": {"Vzz_1e21_V_per_m2": -4.49, "asymmetry": 0.0, "isotope": "115In", "quadrupole_coupling_size_MHz": 83.7, "highest_NQR_line_MHz": 14.0}, "Al": {"Vzz_1e21_V_per_m2": -1.17, "asymmetry": 0.0, "Vzz_axis": "along c", "isotope": "27Al", "quadrupole_coupling_size_MHz": 4.15, "highest_NQR_line_MHz": 1.25}}}, "ground_state": {"method": "r²SCAN", "program": "dft", "energy_above_hull_meV_per_atom": 74, "magnetic_order": "none"}, "notes_on_the_results": {"notes": ["By Löwdin's projections, Al's p orbital along the axis of Vzz holds 0.79 electrons, and the two across it 0.67 each on average. These counts move charge from anions to cations, so they compare only between sites with like neighbours, and to about 0.03 electron. In our tests an imbalance of under 0.2 electron followed the gradient poorly."]}, "run_times": {"this_property": ["r²SCAN single point with electric field gradients (4 atoms, 12,348 k-points): 21 s on 16 vCPUs (Intel Xeon).", "r²SCAN single point with electric field gradients (4 atoms, 4,800 k-points): 64 s on 4 vCPUs (Intel Xeon).", "r²SCAN single point (4 atoms, 3,087 k-points): 33 s on 4 vCPUs (Intel Xeon).", "Together these used 12 vCPU-minutes."]}}